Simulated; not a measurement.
{"material": "AlN with Mg on 16.7% of the cation sites and Hf on 16.7% of the cation sites, as a (0001) film at -3% biaxial strain", "series": ["AlN with 8 Mg on cation sites and 8 X on cation sites, in a cell of 48 formula units, as a film at -3% strain: the element X changes", "AlN with n Mg on cation sites and n Hf on cation sites, in a cell of 48 formula units, as a film at -3% strain: the number n changes", "AlN with 8 Mg on cation sites and 8 Hf on cation sites, in a cell of 48 formula units, as a film: the strain changes", "AlN with 8 X on cation sites and 8 Hf on cation sites, in a cell of 48 formula units, as a film at -3% strain: the element X changes"], "method": "Plane-wave PAW DFT in our DFT code, with static nuclei, in a neutral periodic cell of 48 formula units, Al32Mg8Hf8N48. Structures were searched with the learned potential PET-MAD, which also proposed the steps, and relaxed on r²SCAN+rVV10's forces at the k-point (¼, ¼, ¼). Values in r²SCAN, PBEsol and LDA are each relaxed again in that functional, on its own lattice, and HSE06's are single points on the r²SCAN+rVV10 structures. Energies, gaps and charges are taken on four k-points that include Γ, after a search for lower electronic states, which also tries spin in the main method, and in the others if the gap is narrow. A gap is between the last filled and the first empty level there, a defect's included. The smooth cutoff is centred at 570 eV, or 510 eV in HSE06. The film is a bulk cell with no surfaces, whose plane is held at this strain from the same composition's stress-free wurtzite phase (positive is tensile). Its height is free. The cations are in one fixed quasi-random arrangement. Coordinations are Hoppe's effective ones, with their weighted bond lengths. The layered structure is the wurtzite's own cell, relaxed with each column's mean buckling held at zero, so it needn't be a minimum. Two cells' levels are lined up by the mean electrostatic potential at their N atoms. There is no vibrational, surface or interface energy.", "known_errors": ["The checks against measurements give mean differences, for r²SCAN+rVV10 unless another method is named. Our marks were set beforehand. A value's is in brackets, and changes between compositions or stresses have to be within 50% of their size, with 80% going the right way.", "The lattice constant a, against AlScN and GaScN films: 0.8% off on 13 values (mark 1%); the changes are 31% off; 9 of 9 go the right way. This met our marks.", "The ratio c/a, against AlScN, AlBN, GaScN and ZnMgO films: 0.9% off on 20 values (mark 1.5%); the changes are 33% off; 12 of 12 go the right way. This met our marks.", "The HSE06 gap, against AlScN, AlBN, AlYN and ZnMgO films: 12% off on 13 values (mark 10%); the changes are 39% off; 7 of 8 go the right way. This missed our marks.", "The dopant's share past which rock salt is lower than wurtzite, against where it first appears in films: 33% off on 4 values (mark 25%). This missed our marks. It's 49% against 35 to 40% in AlScN, 37% against 58% in ZnMgO, and 19% against 30% in AlCrN.", "Other dopants weren't checked, nor the effects of vacancies or strain.", "VASP's r²SCAN+rVV10 differs by 1% on 7 energies (of 339 meV per formula unit on average).", "In undoped crystals, on 33 energies (of 350 meV per formula unit on average), the differences from the RPA are 3% for r²SCAN+rVV10, 5% for r²SCAN, 9% for PBEsol, 6% for LDA and 4% for HSE06.", "A doped cell's stress-free phases are searched twice, the second time harder. So a lower form may remain.", "Another quasi-random arrangement of the dopants changed 36 energies between phases by 5% on average, and 27 meV per formula unit at most."], "energy_over_the_wurtzite_phase_meV_per_formula_unit": {"layered hexagonal (held flat)": {"r²SCAN+rVV10": 484.6, "r²SCAN": 488.2, "PBEsol": 447.2, "LDA": 453.9, "HSE06": 482.6, "methods_agree_on_the_sign": "yes"}}, "lowest_of_these": {"r²SCAN+rVV10": "wurtzite", "r²SCAN": "wurtzite", "PBEsol": "wurtzite", "LDA": "wurtzite", "HSE06": "wurtzite"}, "changes": {"from": "AlN with Mg on 16.7% of the cation sites and Hf on 16.7% of the cation sites, as a (0001) film at 0% biaxial strain", "the layered hexagonal (held flat) phase's energy over the wurtzite phase's, in meV per formula unit": {"r²SCAN+rVV10": 230.4, "r²SCAN": 225.3, "PBEsol": 225.0, "LDA": 233.4, "HSE06": 225.5, "methods_agree_on_the_sign": "yes"}, "the wurtzite phase's gap, in eV": {"r²SCAN+rVV10": -0.13, "r²SCAN": -0.13, "PBEsol": -0.14, "LDA": -0.11, "HSE06": -0.18, "methods_agree_on_the_sign": "yes"}, "the wurtzite phase's last filled and first empty levels, in eV": {"HSE06": [-0.04, -0.23]}}, "phases": {"wurtzite": {"search": "PET-MAD relaxed 17 starts, of which 17 kept this phase, and r²SCAN+rVV10 refined 1.", "r²SCAN+rVV10": {"a_A": 3.139, "c_A": 5.174, "c_over_a": 1.649, "mean_u": 0.3772, "least_and_most_buckling_of_a_column_A": [0.45, 0.73], "volume_per_cation_site_A3": 22.07, "by_element": {"Al": {"coordination": 3.9, "bond_A": 1.879, "bader_charge_e": 2.5}, "Mg": {"coordination": 3.9, "bond_A": 2.03, "bader_charge_e": 1.69}, "Hf": {"coordination": 3.9, "bond_A": 2.021, "bader_charge_e": 2.3}, "N": {"coordination": 3.8, "bond_A": 1.917, "bader_charge_e": -2.33}}, "mean_stress_in_the_plane_GPa": -11.0}, "r²SCAN": {"a_A": 3.142, "c_A": 5.184}, "PBEsol": {"a_A": 3.146, "c_A": 5.184}, "LDA": {"a_A": 3.122, "c_A": 5.139}, "gap_eV": {"r²SCAN+rVV10": 2.53, "r²SCAN": 2.55, "PBEsol": 2.12, "LDA": 2.11, "HSE06": 3.29}}, "layered hexagonal (held flat)": {"r²SCAN+rVV10": {"a_A": 3.139, "c_A": 4.707, "c_over_a": 1.5, "mean_u": 0.5, "least_and_most_buckling_of_a_column_A": [0.0, 0.0], "volume_per_cation_site_A3": 20.08, "by_element": {"Al": {"coordination": 3.2, "bond_A": 1.784, "bader_charge_e": 2.52}, "Mg": {"coordination": 3.4, "bond_A": 1.923, "bader_charge_e": 1.69}, "Hf": {"coordination": 4.0, "bond_A": 1.992, "bader_charge_e": 2.31}, "N": {"coordination": 3.2, "bond_A": 1.827, "bader_charge_e": -2.34}}, "mean_stress_in_the_plane_GPa": -45.2}, "r²SCAN": {"a_A": 3.142, "c_A": 4.749}, "PBEsol": {"a_A": 3.146, "c_A": 4.671}, "LDA": {"a_A": 3.122, "c_A": 4.604}, "gap_eV": {"r²SCAN+rVV10": 1.56, "r²SCAN": 1.62, "PBEsol": 1.24, "LDA": 1.17, "HSE06": 2.26}, "last_filled_and_first_empty_levels'_shifts_from_the_wurtzite_phase_eV": {"HSE06": [0.77, -0.26]}}}, "r²SCAN+rVV10_structure_of_the_wurtzite_phase": {"cell_A": [[9.416, 0.0, 0.0], [0.0, 10.873, 0.0], [0.0, 0.0, 10.349]], "fractional_positions": {"Al": "0.9940 0.0089 0.9956; 0.1673 0.2422 0.9991; 0.0028 0.1612 0.2469; 0.9947 0.0069 0.5006; 0.1611 0.2489 0.5025; 0.9994 0.1680 0.7477; 0.1657 0.4101 0.7471; 0.9960 0.6732 0.2617; 0.1617 0.9297 0.2514; 0.9965 0.4978 0.5155; 0.9891 0.6669 0.7476; 0.1647 0.9289 0.7506; 0.3289 0.1660 0.2549; 0.5033 0.4057 0.2520; 0.5070 0.2450 0.5003; 0.3358 0.4936 0.0030; 0.5045 0.7533 0.9895; 0.5039 0.9273 0.2553; 0.5121 0.7578 0.5085; 0.4994 0.9145 0.7461; 0.8315 0.2406 0.9904; 0.6689 0.1572 0.2552; 0.6699 0.9980 0.5005; 0.8337 0.2443 0.5066; 0.6674 0.1618 0.7401; 0.8276 0.4115 0.7455; 0.6601 0.5007 0.9899; 0.8351 0.9238 0.2541; 0.6729 0.4996 0.5128; 0.8320 0.7560 0.5077; 0.6682 0.6683 0.7501; 0.8353 0.9211 0.7496", "Mg": "0.1677 0.4063 0.2529; 0.3396 0.9999 0.0009; 0.3390 0.0074 0.4941; 0.3336 0.1614 0.7391; 0.5026 0.4124 0.7477; 0.3398 0.6679 0.7616; 0.6688 0.9935 0.9943; 0.8226 0.7597 0.9959", "Hf": "0.9968 0.4933 0.9932; 0.1532 0.7623 0.9894; 0.1694 0.7607 0.5139; 0.5031 0.2458 0.9984; 0.3329 0.6705 0.2323; 0.3369 0.4924 0.4998; 0.8348 0.4079 0.2568; 0.6686 0.6698 0.2512", "N": "0.9969 0.0014 0.1847; 0.1636 0.2369 0.1818; 0.9962 0.1692 0.4329; 0.1512 0.4165 0.4479; 0.9986 0.0052 0.6828; 0.1526 0.2532 0.6824; 0.9999 0.1732 0.9343; 0.1772 0.4098 0.9363; 0.9972 0.5128 0.1920; 0.1494 0.7612 0.1939; 0.9946 0.6629 0.4469; 0.1506 0.9241 0.4315; 0.9966 0.4989 0.7000; 0.1528 0.7563 0.7105; 0.9884 0.6618 0.9275; 0.1563 0.9339 0.9320; 0.3338 0.9998 0.2068; 0.5043 0.2427 0.2008; 0.3317 0.1889 0.4350; 0.5227 0.4127 0.4337; 0.3319 0.9821 0.6859; 0.5131 0.2432 0.6765; 0.3275 0.1724 0.9380; 0.4974 0.4230 0.9455; 0.3457 0.4903 0.1905; 0.5055 0.7661 0.1779; 0.3464 0.6741 0.4343; 0.5161 0.9104 0.4340; 0.3211 0.4973 0.6886; 0.5117 0.7501 0.6847; 0.3338 0.6624 0.9718; 0.4997 0.9049 0.9255; 0.6698 0.9990 0.1974; 0.8332 0.2376 0.1797; 0.6733 0.1643 0.4375; 0.8350 0.4146 0.4542; 0.6695 0.9971 0.6834; 0.8343 0.2481 0.6875; 0.6753 0.1668 0.9224; 0.8180 0.4072 0.9350; 0.6623 0.4925 0.1804; 0.8417 0.7579 0.1998; 0.6722 0.6641 0.4483; 0.8365 0.9170 0.4403; 0.6782 0.5066 0.6895; 0.8325 0.7535 0.6889; 0.6570 0.6597 0.9358; 0.8482 0.9243 0.9269"}}, "run_times": ["one phase's search with PET-MAD, and its r²SCAN+rVV10 relaxations in our DFT code, 2 runs (96 atoms): 214 to 272 s each on 8 vCPUs (AMD EPYC).", "one phase's r²SCAN+rVV10 relaxations in our DFT code as a clamped film, with starts and steps from PET-MAD (96 atoms): 110 s on 8 vCPUs (AMD EPYC).", "one route's r²SCAN+rVV10 relaxations and elastic bands in our DFT code, with starts and steps from PET-MAD (96 atoms): 877 s on 8 vCPUs (AMD EPYC 9755).", "r²SCAN+rVV10 single points in our DFT code, with a search for lower electronic states and Bader charges (96 atoms): 533 s on 8 vCPUs (AMD EPYC 9755).", "the phases, bands and saddle relaxed again in r²SCAN, in our DFT code, with steps from PET-MAD (96 atoms): 472 s on 8 vCPUs (AMD EPYC 9755).", "r²SCAN single points in our DFT code, with a search for lower electronic states (96 atoms): 342 s on 8 vCPUs (AMD EPYC 9755).", "the phases, bands and saddle relaxed again in PBEsol, in our DFT code, with steps from PET-MAD (96 atoms): 969 s on 8 vCPUs (AMD EPYC 9755).", "PBEsol single points in our DFT code, with a search for lower electronic states (96 atoms): 77 s on 8 vCPUs (AMD EPYC 9755).", "the phases, bands and saddle relaxed again in LDA, in our DFT code, with steps from PET-MAD (96 atoms): 839 s on 8 vCPUs (AMD EPYC 9755).", "LDA single points in our DFT code, with a search for lower electronic states (96 atoms): 60 s on 8 vCPUs (AMD EPYC 9755).", "HSE06 single points in our DFT code, with a search for lower electronic states (96 atoms): 29 s on one H100."]}